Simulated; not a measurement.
{"formula": "LaEuRu4Si4", "space_group": "P4/mmm", "property": "orbital make-up of the electronic states", "method": {"name": "r²SCAN, with Löwdin's projections of the states", "program": "our DFT code", "known_error": "In our tests on 61 crystals, our DFT code and VASP agreed within 0.05 eV on a centre and 1 point on a share nine times in ten, but another choice of orbitals often changes a share by 10 to 60% of itself, and typically moves a centre by 0.1 eV, or by 0.3 for an early metal's d and 0.7 for a metal's p."}, "notes": ["Our DFT code projects the states on free atoms' orbitals, made orthogonal by Löwdin's method, and our own script averages over energy, so counts and shares are approximate.", "A shell's centre is the mean energy of the middle 80% of its filled states, over all its element's atoms, and its marks are the means around their 10% and 90% points. Its count includes its share of the bonds, so a formally empty shell has one too.", "Energies are from the Fermi level, and states are counted down to −12 eV, or −17 for La 5d, Eu 5d and Si 3p. A shell may have gaps between its marks, so its centre is a mean and needn't be a level. Weight in a distant band can pull a mark far out, and the centre too.", "Densities of states are of both spins, and are converged to about 5%, except beside narrow peaks and in dips. Those at the Fermi level are averaged over about 0.1 eV, so beside a steep edge they take in its tail.", "The rest of the states lies in shells that aren't named, such as most elements' outer s, or in no orbital, as between the atoms. Most metals' empty p shells aren't projected on, so their neighbours' counts and shares take in part of that weight.", "The d shells of La and Eu are wide enough to take in part of the neighbours' states, so their weight in the filled states and at the Fermi level can be too high.", "The f shell of La is empty in the free atom, so its count is mixed in from other states, and its weight in the filled states and at the Fermi level depends much on the projection.", "These states are calculated without spin–orbit coupling, which would split Eu 4f.", "The remaining notes are on the crystal's structure and ground state.", "r²SCAN puts Eu's filled 4f levels too high, which narrows the gap of a compound of divalent Eu or closes it, and its volume can be 5% too small. It also binds trivalent Eu too weakly, by about 0.6 eV for each Eu atom beyond its usual error, in our test against measurement.", "r²SCAN can choose the wrong magnetic order in a metal."], "caution": "The crystal's structure or ground state is in some doubt; see the notes after the results.", "structure": {"cell": {"a": 4.219, "c": 9.921}, "sites": [["La", "1a", 0, 0, 0], ["Eu", "1d", 0.5, 0.5, 0.5], ["Ru", "4i", 0, 0.5, 0.2513], ["Si", "2g", 0, 0, 0.3612], ["Si", "2h", 0.5, 0.5, 0.143]], "relaxed_in": "r²SCAN", "starting_structure": "a guess, made by putting other elements into another crystal's structure, and relaxing or resizing it with learned potentials"}, "values": {"filled_shells": {"La 5d": {"electrons_per_atom": 2.1, "centre_eV": -2.84, "lower_mark_eV": -7.6, "upper_mark_eV": -0.4}, "La 4f": {"electrons_per_atom": 0.2, "centre_eV": -2.0, "lower_mark_eV": -5.0, "upper_mark_eV": -0.4}, "Eu 5d": {"electrons_per_atom": 1.7, "centre_eV": -3.31, "lower_mark_eV": -8.4, "upper_mark_eV": -0.4}, "Eu 4f": {"electrons_per_atom": 6.7, "centre_eV": -0.35, "lower_mark_eV": -0.6, "upper_mark_eV": -0.1}, "Ru 4d": {"electrons_per_atom": 7.5, "centre_eV": -2.43, "lower_mark_eV": -4.9, "upper_mark_eV": -0.8}, "Si 3p": {"electrons_per_atom": 2.7, "centre_eV": -3.34, "lower_mark_eV": -5.5, "upper_mark_eV": -1.2}}, "states_at_the_fermi_level_per_eV_per_atom": 0.65, "mean_states_per_eV_per_atom_in_ranges_from_the_fermi_level": {"−1.5 to 0 eV": 1.22, "−0.3 to 0 eV": 1.21, "0 to 0.3 eV": 0.47, "0 to 1.5 eV": 0.38}, "shares_at_the_fermi_level_percent": {"Ru 4d": 32, "Eu 4f": 31, "Si 3p": 13, "La 5d": 8, "Eu 5d": 7, "La 4f": 1, "the rest": 7}, "states_at_the_fermi_level_per_eV_per_atom_of_its_element": {"La 5d": 0.52, "La 4f": 0.067, "Eu 5d": 0.47, "Eu 4f": 2.03, "Ru 4d": 0.51, "Si 3p": 0.21}}, "ground_state": {"method": "r²SCAN", "program": "our DFT code", "energy_above_hull_meV_per_atom": 3, "magnetic_order": "ferromagnetic", "kind_of_order_is_decided_in_this_method": false}, "notes_on_the_results": {"notes": ["Within 1.5 eV of the Fermi level the density of states, per eV and atom and averaged over about 0.1 eV, is highest (2.32) at −0.40 eV. It stays above half of that from −0.53 to −0.12 eV. Within 1.5 eV of the Fermi level it is lowest (0.29) at +1.10 eV.", "The remaining notes are on the crystal's structure and ground state.", "The magnetic order is undecided, since the lowest states are too close to rank with confidence."]}, "run_times": {"this_property": ["Our DFT code, r²SCAN single point with density of states (10 atoms, 324 k-points, 1,792-point k-mesh for the density of states, spin-polarised): 59 s on 16 vCPUs (Intel Xeon)."]}}